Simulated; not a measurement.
{"formula": "Ca2Ir4ZnP3", "space_group": "P-4m2", "property": "orbital make-up of the electronic states", "method": {"name": "r²SCAN, with Löwdin's projections of the states", "program": "our DFT code", "known_error": "In our tests on 61 crystals, our DFT code and VASP agreed within 0.05 eV on a centre and 1 point on a share nine times in ten, but another choice of orbitals often changes a share by 10 to 60% of itself, and typically moves a centre by 0.1 eV, or by 0.3 for an early metal's d and 0.7 for a metal's p."}, "notes": ["Our DFT code projects the states on free atoms' orbitals, made orthogonal by Löwdin's method, and our own script averages over energy, so counts and shares are approximate.", "A shell's centre is the mean energy of the middle 80% of its filled states, over all its element's atoms, and its marks are the means around their 10% and 90% points. Its count includes its share of the bonds, so a formally empty shell has one too.", "In our tests against measurement (in arXiv:1505.05245 and arXiv:2007.11150), r²SCAN put the d states of Zn and Cd 1.6 to 3.2 eV too high.", "Energies are from the Fermi level, and states are counted down to −12 eV, or −17 for Zn 3d and P 3p. A shell may have gaps between its marks, so its centre is a mean and needn't be a level. Weight in a distant band can pull a mark far out, and the centre too.", "Densities of states are of both spins, and are converged to about 5%, except beside narrow peaks and in dips. Those at the Fermi level are averaged over about 0.1 eV, so beside a steep edge they take in its tail.", "The rest of the states lies in shells that aren't named, such as most elements' outer s, or in no orbital, as between the atoms. Most metals' empty p shells aren't projected on, so their neighbours' counts and shares take in part of that weight.", "The empty d shell of Ca is projected on for the shares, and not for the counts.", "The d shell of Ca is wide enough to take in part of the neighbours' states, so its weight at the Fermi level can be too high.", "These states are calculated without spin–orbit coupling, which would split Ir 5d."], "structure": {"cell": {"a": 4.071, "c": 9.814}, "sites": [["Ca", "2g", 0, 0.5, 0.2547], ["Ir", "1a", 0, 0, 0], ["Ir", "1b", 0.5, 0.5, 0], ["Ir", "2g", 0, 0.5, 0.6369], ["Zn", "1c", 0.5, 0.5, 0.5], ["P", "1d", 0, 0, 0.5], ["P", "2g", 0, 0.5, 0.8655]], "relaxed_in": "r²SCAN", "starting_structure": "a calculated one from the Alexandria database"}, "values": {"filled_shells": {"Ir 5d": {"electrons_per_atom": 8.1, "centre_eV": -3.36, "lower_mark_eV": -6.3, "upper_mark_eV": -1.3}, "Zn 3d": {"electrons_per_atom": 9.9, "centre_eV": -7.71, "lower_mark_eV": -8.0, "upper_mark_eV": -6.7}, "P 3p": {"electrons_per_atom": 3.7, "centre_eV": -5.25, "lower_mark_eV": -7.5, "upper_mark_eV": -1.1}}, "states_at_the_fermi_level_per_eV_per_atom": 0.28, "mean_states_per_eV_per_atom_in_ranges_from_the_fermi_level": {"−1.5 to 0 eV": 0.43, "−0.3 to 0 eV": 0.54, "0 to 0.3 eV": 0.21, "0 to 1.5 eV": 0.42}, "shares_at_the_fermi_level_percent": {"Ir 5d": 44, "P 3p": 26, "Ca 3d": 15, "the rest": 14}, "states_at_the_fermi_level_per_eV_per_atom_of_its_element": {"Ca 3d": 0.21, "Ir 5d": 0.31, "Zn 3d": 0.013, "P 3p": 0.25}}, "ground_state": {"method": "r²SCAN", "program": "our DFT code", "energy_above_hull_meV_per_atom": 58, "magnetic_order": "none"}, "notes_on_the_results": {"notes": ["Within 1.5 eV of the Fermi level the density of states, per eV and atom and averaged over about 0.1 eV, is highest (0.82) at +1.00 eV. It stays above half of that from +0.73 to +1.38 eV. Within 1.5 eV of the Fermi level it is lowest (0.21) at +0.15 eV."]}, "run_times": {"this_property": ["Our DFT code, r²SCAN single point with density of states, 2 runs (10 atoms, 324 k-points, 1,792-point k-mesh for the density of states): 25 to 27 s each on 16 vCPUs (AMD EPYC).", "Of these, the runs added for the analysis of the shells (methods run: r²SCAN) used 6.7 vCPU-minutes.", "Of these, the runs added for the analysis of the Fermi level (methods run: r²SCAN) used 7.2 vCPU-minutes.", "A calculation may also rest on runs that weren't added for it."]}}